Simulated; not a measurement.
{"formula": "TlU(AsO4)2", "space_group": "P-3m1", "property": "effective masses", "method": {"name": "r²SCAN+U without spin–orbit coupling or phonons, as the bare bands' conductivity masses, averaged over each edge's carriers at 300 K", "program": "The DFT code and BoltzTraP2 26.3.1"}, "notes": ["A carrier's mass is the harmonic mean over directions.", "The distance to the next band is the least at one k-point, among the states within 0.1 eV of the edge.", "A density-of-states mass is that of one band with both spins which would hold as many carriers.", "The moments are held in their order, which a real crystal may have lost at 300 K. Another order, even of nearly the same energy, can halve or double a heavy mass.", "Values are capped at 50 mₑ. A heavier mass is only rough, and the interpolation's noise can make it far too light.", "These masses can depend strongly on the U, and with the same U two codes differed by a quarter in one of our tests. Real carriers in such a crystal may hop as small polarons, which are left out.", "In reality an actinide's 5f bands are much changed by spin–orbit coupling and by correlation, which are left out, so the figures for any edge that is made of them are only a rough guide.", "The remaining notes are on the crystal's structure and ground state.", "The ground state's moments on uranium are the spins alone, without the orbital moments that spin–orbit coupling brings. The real moments on uranium, and their order, may be quite different, or they may vanish.", "In our tests on UO₂, CeO₂ and CeF₃, the gap in r²SCAN+U was about 1 to 3 eV too narrow (against the measured gaps in Chen and Kaltsoyannis, J. Phys. Chem. C 126, 11426, 2022; Lukens et al., Chemical Science, 2023; and Itoh et al., Journal of Luminescence, 2009).", "With spin–orbit coupling a gap in r²SCAN+U is usually too narrow, so it needn't be nearer the real one than the gap without.", "r²SCAN+U can choose the wrong magnetic order, or give one to a crystal that really has none."], "caution": "Some of these results are doubtful; see the notes after them.", "values": {"electron_mass_mₑ": 2.5, "electron_masses_by_direction_mₑ": {"in the ab plane": 1.7, "along c": "over 50"}, "electron_density_of_states_mass_mₑ": 4.5, "effective_density_of_conduction_states_at_300_K_per_cm3": 2.4e+20, "conduction_bottom_at": "M", "distance_to_the_next_conduction_band_of_its_spin_eV": 0.27, "distance_to_the_conduction_bottom_of_the_other_spin_eV": 0.48, "hole_mass_mₑ": "over 50", "hole_masses_by_direction_mₑ": {"in the ab plane": "over 50", "along c": "over 50"}, "hole_density_of_states_mass_mₑ": 21, "effective_density_of_valence_states_at_300_K_per_cm3": 2.4e+21, "valence_top_at": "L", "distance_to_the_next_valence_band_of_its_spin_eV": 0.23, "distance_to_the_valence_top_of_the_other_spin_eV": 0.23}, "structure": {"cell": {"a": 5.658, "c": 7.915}, "sites": [["Tl", "1a", 0, 0, 0], ["U", "1b", 0, 0, 0.5], ["As", "2d", "1/3", "2/3", 0.2499], ["O", "2d", "1/3", "2/3", 0.0445], ["O", "6i", 0.174, 0.826, 0.3381]], "relaxed_in": "r²SCAN+U (U = 1 eV on uranium)", "starting_structure": "a calculated one from the Alexandria database"}, "ground_state": {"method": "r²SCAN+U", "program": "dft", "energy_above_hull_meV_per_atom": 37, "magnetic_order": "ferromagnetic", "kind_of_order_is_decided_in_this_method": false}, "notes_on_the_results": {"notes": ["Electrons, whose edge lies at M: 1.67 mₑ in the ab plane and 79 along c, with a harmonic mean of 2.48. Their density-of-states mass, that of one band with both spins which would hold as many carriers as all their valleys do, is 4.49 mₑ. At the edge's own wavevector, the next band of its spin lies 0.46 eV higher. Among the states within 0.1 eV of the edge, that vertical distance falls to about 0.27 eV. The other spin's edge lies about 0.48 eV higher.", "Holes, whose edge lies at L: 280 mₑ in the ab plane and 56 along c, with a harmonic mean of 120. Their density-of-states mass, that of one band with both spins which would hold as many carriers as all their valleys do, is 21.0 mₑ. At the edge's own wavevector, the next band of its spin lies 0.26 eV lower. Among the states within 0.1 eV of the edge, that vertical distance falls to about 0.23 eV. The other spin's edge lies about 0.23 eV lower.", "The remaining notes are on the crystal's structure and ground state.", "The magnetic order is undecided, since the lowest states are too close to rank with confidence.", "The gap depends on the order: in r²SCAN+U and on the same k-points, another state, with opposed spins and no net moment, has a gap that is 0.11 eV wider."], "on_the_method": {"known_error": "We have no test on magnets or on bands as narrow as its holes', whose masses depend strongly on the functional and the U, and whose real carriers often hop as small polarons."}}, "run_times": {"this_property": ["r²SCAN+U single point with band energies, 5 runs (12 atoms, 288 k-points, spin-polarised): from 17 s (bands at 38 k-points) to 54 s (bands at 320 k-points) on 16 vCPUs (Intel Xeon), summing to 3.5 min.", "BoltzTraP2, band interpolation and Boltzmann transport (12 atoms, 9 bands, 455 irreducible k-points): 7 s on 4 vCPUs (AMD EPYC).", "Together these used 56 vCPU-minutes."]}}